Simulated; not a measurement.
{"material": "amorphous Al₇₂La₂₈ oxide", "family": "amorphous high-κ oxides", "design": {"base": "Al", "second": "La", "second_percent": 28, "third": null, "third_percent": 0, "fourth": null, "fourth_percent": 0, "nitrogen": 0}, "nominal_atomic_percent": {"Al": 28.8, "La": 11.2, "O": 60.0}, "method": "One cell of this glass, which learned potentials quenched from the melt and DFT then relaxed. One cell's values scatter about the glass's. Springs kept the hot anions from pairing. So fast a quench leaves more disorder than a real glass has, and the composition may really crystallise or unmix. VASP then calculated the cells in r²SCAN+rVV10 at one k-point, without spin. A cell counts as relaxed if no force is over 0.15 eV/Å. A learned potential proposes how the ions follow a strain or a field, and directions in which it slides are pinned. That can leave one cell's modulus a fifth too high. The moduli are Voigt's averages, an upper bound. Neighbours are counted within 1.32 times the cation's usual distance to its three nearest anions, and their means are over the cations. The mean bond length averages each kind of bond's median. The formation energy is from the elements' crystals and molecules, whose runs had their own cutoff and k-meshes, with no correction. The electrons' responses are plain r²SCAN's. The spectrum is of independent electrons on a finer mesh, with the empty bands raised by HSE06's shift. Tauc's line is fitted where α is 30,000 to 200,000 per cm, and no gap is given where it ends well below the cells' lowest transitions. The index is at 633 nm, from ε∞ in a finite field, with that spectrum's dispersion.", "check_against_measurements": {"summary": "Against measurements on dense films and bulk glasses of oxides and oxynitrides, this method's mean error, and its root-mean-square error in a change, were: density 1% low and 5% (45 cases); Young's modulus 18% low and 21% (29 cases); index 1% high and 3% (34 cases); dielectric constant κ 3% low and 37% (76 cases); Tauc gap 13% low and 23% (31 cases, and 1 with no value). Over amorphous materials of all sorts, they were 1% high and 2% for 50 bond lengths, and 1% high and 13% for 53 coordination numbers. No formation energy or thermal conductivity was compared.", "properties": {"density": {"bar": "met", "least_change_taken_as_resolved": "12%"}, "Young's modulus": {"bar": "missed, with an error in a change of 21% (23% among films), against a bar of 11% and 64% for predicting no change", "least_change_taken_as_resolved": "26%"}, "refractive index": {"bar": "missed, with an error in a change of 4.1% among films, against a bar of 3.5% and 19% for predicting no change", "least_change_taken_as_resolved": "7%"}, "dielectric constant κ": {"bar": "missed, with an error in a change of 37% (45% among films), against a bar of 15% and 90% for predicting no change", "least_change_taken_as_resolved": "57%"}, "Tauc gap": {"bar": "missed, with an error in a change of 23%, against a bar of 9% and 39% for predicting no change", "least_change_taken_as_resolved": "26%"}, "mean bond length": {"bar": "missed, with an error in a change of 2.7% among films, against a bar of 2% and 22% for predicting no change", "least_change_taken_as_resolved": "4%"}, "mean coordination number": {"bar": "missed, with an error in a change of 13% (15% among films), against a bar of 10% and 69% for predicting no change", "least_change_taken_as_resolved": "17%"}}}, "atoms_in_the_cell": {"Al": 29, "La": 11, "O": 60}, "density_g_per_cm3": 4.2, "youngs_modulus_gpa": 109.581, "mean_coordination": 5.05, "mean_bond_length_angstrom": 2.061, "formation_energy_ev_per_atom": -3.405, "bulk_modulus_gpa": 96.045, "shear_modulus_gpa": 41.83, "failures": [], "structure_from_the_learned_potential": {"cubic_cell_side_angstrom": 10.896, "positions_angstrom": {"Al": [[6.705, 5.419, 9.083], [9.274, 10.174, 0.051], [3.214, 7.454, 2.729], [1.505, 2.875, 7.311], [5.162, 7.284, 0.256], [10.163, 1.736, 5.693], [2.435, 10.862, 8.014], [1.22, 9.421, 3.182], [10.484, 4.625, 6.722], [6.083, 4.583, 6.122], [7.057, 3.741, 3.498], [9.341, 3.782, 9.105], [8.873, 8.299, 2.833], [2.141, 0.684, 5.197], [1.857, 5.605, 4.947], [6.258, 6.831, 3.026], [10.411, 0.972, 8.546], [4.325, 4.553, 3.814], [0.389, 6.348, 2.544], [9.598, 10.791, 3.009], [2.07, 6.925, 0.026], [5.343, 2.484, 1.051], [10.191, 3.909, 3.789], [4.241, 1.385, 3.232], [1.229, 1.601, 2.359], [7.321, 7.745, 5.624], [0.475, 8.889, 9.281], [7.494, 0.993, 9.352], [9.128, 6.808, 7.772]], "La": [[4.053, 9.024, 5.413], [6.556, 10.306, 1.363], [2.939, 10.462, 0.417], [1.891, 3.784, 10.544], [6.166, 8.868, 8.5], [4.79, 2.265, 8.711], [0.163, 8.445, 6.008], [3.566, 5.937, 7.666], [9.169, 6.458, 0.074], [8.849, 2.816, 1.035], [7.118, 0.515, 5.455]], "O": [[7.794, 4.417, 10.099], [2.292, 7.087, 5.794], [8.997, 4.969, 7.826], [4.374, 4.519, 5.577], [1.257, 1.262, 8.386], [2.849, 3.42, 8.303], [5.914, 4.344, 7.89], [10.258, 9.132, 3.665], [5.302, 6.366, 9.67], [1.891, 1.706, 0.774], [10.502, 10.424, 9.712], [8.67, 4.194, 3.008], [6.557, 7.083, 1.321], [1.448, 4.459, 6.278], [4.294, 8.196, 7.527], [3.56, 7.006, 1.018], [1.413, 7.624, 3.126], [6.483, 1.668, 10.628], [1.025, 1.834, 5.844], [4.805, 7.689, 3.512], [0.036, 2.821, 2.63], [0.501, 10.883, 2.42], [6.768, 2.619, 2.156], [10.472, 6.36, 6.515], [6.618, 0.772, 7.869], [4.673, 0.854, 1.585], [2.929, 9.337, 2.514], [10.292, 4.156, 10.558], [0.964, 5.933, 0.962], [2.996, 5.649, 3.508], [6.362, 9.212, 5.952], [7.951, 9.959, 3.181], [4.363, 3.09, 2.858], [7.787, 10.283, 10.007], [10.811, 3.338, 8.01], [6.837, 3.255, 5.174], [9.074, 0.504, 1.311], [9.869, 3.48, 5.468], [8.67, 8.151, 6.667], [5.138, 0.393, 4.323], [6.555, 6.273, 6.122], [3.25, 0.381, 6.508], [3.683, 0.137, 9.206], [1.384, 9.437, 7.888], [4.299, 3.27, 10.784], [2.293, 5.95, 9.527], [7.644, 7.484, 3.898], [9.633, 6.756, 2.328], [9.632, 0.711, 6.999], [0.406, 5.262, 3.921], [2.511, 1.351, 3.614], [8.991, 8.759, 1.01], [9.047, 1.924, 9.368], [10.253, 7.587, 9.002], [5.173, 9.03, 10.809], [9.369, 1.056, 4.306], [7.701, 6.921, 8.929], [1.499, 8.557, 10.649], [1.647, 9.942, 4.849], [5.957, 5.136, 3.339]]}}, "structure_relaxed_by_dft": {"cubic_cell_side_angstrom": 10.894, "positions_angstrom": {"Al": [[6.708, 5.42, 9.095], [9.271, 10.167, 0.045], [3.209, 7.444, 2.74], [1.5, 2.871, 7.302], [5.161, 7.284, 0.27], [10.152, 1.733, 5.684], [2.437, 10.864, 8.008], [1.223, 9.418, 3.183], [10.479, 4.621, 6.723], [6.084, 4.586, 6.128], [7.056, 3.733, 3.501], [9.34, 3.775, 9.105], [8.867, 8.283, 2.823], [2.145, 0.695, 5.19], [1.861, 5.59, 4.947], [6.259, 6.825, 3.037], [10.406, 0.966, 8.541], [4.325, 4.552, 3.813], [0.388, 6.344, 2.546], [9.594, 10.781, 3.0], [2.069, 6.922, 0.027], [5.338, 2.491, 1.052], [10.187, 3.91, 3.787], [4.239, 1.391, 3.227], [1.224, 1.6, 2.353], [7.323, 7.748, 5.623], [0.478, 8.888, 9.273], [7.491, 0.999, 9.35], [9.132, 6.81, 7.763]], "La": [[4.058, 9.029, 5.414], [6.561, 10.316, 1.369], [2.941, 10.451, 0.419], [1.882, 3.774, 10.53], [6.16, 8.864, 8.509], [4.785, 2.269, 8.72], [0.171, 8.437, 5.998], [3.564, 5.948, 7.668], [9.198, 6.448, 0.058], [8.844, 2.813, 1.034], [7.119, 0.526, 5.471]], "O": [[7.803, 4.424, 10.109], [2.297, 7.083, 5.784], [9.001, 4.97, 7.835], [4.373, 4.526, 5.578], [1.252, 1.262, 8.378], [2.843, 3.412, 8.296], [5.915, 4.352, 7.897], [10.254, 9.122, 3.662], [5.311, 6.381, 9.672], [1.889, 1.701, 0.767], [10.496, 10.417, 9.701], [8.665, 4.181, 3.007], [6.555, 7.084, 1.334], [1.446, 4.449, 6.277], [4.281, 8.212, 7.534], [3.556, 7.004, 1.022], [1.407, 7.622, 3.128], [6.48, 1.68, 10.623], [1.016, 1.832, 5.835], [4.801, 7.673, 3.53], [0.033, 2.818, 2.632], [0.498, 10.881, 2.428], [6.765, 2.617, 2.156], [10.467, 6.35, 6.505], [6.61, 0.793, 7.863], [4.672, 0.861, 1.58], [2.938, 9.328, 2.524], [10.299, 4.136, 10.557], [0.962, 5.935, 0.961], [2.996, 5.647, 3.505], [6.36, 9.212, 5.962], [7.95, 9.944, 3.166], [4.363, 3.095, 2.848], [7.779, 10.288, 10.004], [10.806, 3.337, 8.007], [6.827, 3.251, 5.18], [9.081, 0.499, 1.305], [9.861, 3.479, 5.465], [8.673, 8.156, 6.664], [5.147, 0.406, 4.316], [6.549, 6.279, 6.126], [3.251, 0.404, 6.508], [3.68, 0.136, 9.209], [1.379, 9.442, 7.877], [4.3, 3.281, 10.782], [2.283, 5.956, 9.518], [7.646, 7.478, 3.903], [9.626, 6.738, 2.318], [9.622, 0.712, 6.994], [0.41, 5.258, 3.92], [2.51, 1.351, 3.602], [9.005, 8.75, 1.001], [9.044, 1.922, 9.363], [10.261, 7.583, 8.995], [5.173, 9.032, 10.829], [9.353, 1.044, 4.303], [7.707, 6.921, 8.924], [1.501, 8.556, 10.644], [1.651, 9.95, 4.847], [5.96, 5.129, 3.346]]}}, "run_times": ["melt and quench on the learned potential PET-MAD-S 1.6 (with VASP's single points, to correct its pressure), 6 runs (100 atoms): 5,888 to 8,168 s each on 4 vCPUs (AMD EPYC).", "r²SCAN+rVV10 relaxation in VASP, 6 runs (100 atoms): 204 to 1,086 s each on 16 vCPUs (AMD EPYC, Intel Xeon).", "r²SCAN response to a field in VASP, 4 runs (100 atoms): 773 to 2,536 s each on 16 vCPUs (AMD EPYC, Intel Xeon).", "r²SCAN+rVV10 force constants in VASP, 4 runs (100 atoms): 565 to 877 s each on 16 vCPUs (AMD EPYC, Intel Xeon).", "r²SCAN+rVV10 elastic constants in VASP, 5 runs (100 atoms): 824 to 1,664 s each on 16 vCPUs (AMD EPYC, Intel Xeon).", "HSE06 levels in VASP, 4 runs (100 atoms): 217 to 253 s each on 16 vCPUs (AMD EPYC, Intel Xeon).", "r²SCAN optical spectrum in VASP, 4 runs (100 atoms): 482 to 874 s each on 16 vCPUs (AMD EPYC, Intel Xeon).", "r²SCAN+rVV10 elastic constants in VASP, with no result: 1,528 s on 16 vCPUs (AMD EPYC)."]}